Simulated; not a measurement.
{"formula": "ScTiRuIr", "space_group": "F-43m", "property": "orbital make-up of the electronic states", "method": {"name": "r²SCAN, with Löwdin's projections of the states", "program": "our DFT code", "known_error": "In our tests on 61 crystals, our DFT code and VASP agreed within 0.05 eV on a centre and 1 point on a share nine times in ten, but another choice of orbitals often changes a share by 10 to 60% of itself, and typically moves a centre by 0.1 eV, or by 0.3 for an early metal's d and 0.7 for a metal's p."}, "notes": ["Our DFT code projects the states on free atoms' orbitals, made orthogonal by Löwdin's method, and our own script averages over energy, so counts and shares are approximate.", "A shell's centre is the mean energy of the middle 80% of its filled states, over all its element's atoms, and its marks are the means around their 10% and 90% points. Its count includes its share of the bonds, so a formally empty shell has one too.", "Energies are from the Fermi level, and states are counted down to −12 eV, or −17 for Sc 3d and Ti 3d. A shell may have gaps between its marks, so its centre is a mean and needn't be a level. Weight in a distant band can pull a mark far out, and the centre too.", "Densities of states are of both spins, and are converged to about 5%, except beside narrow peaks and in dips. Those at the Fermi level are averaged over about 0.1 eV, so beside a steep edge they take in its tail.", "The rest of the states lies in shells that aren't named, such as most elements' outer s, or in no orbital, as between the atoms. Most metals' empty p shells aren't projected on, so their neighbours' counts and shares take in part of that weight.", "The d shell of Sc is wide enough to take in part of the neighbours' states, so its weight in the filled states and at the Fermi level can be too high.", "These states are calculated without spin–orbit coupling, which would split Ir 5d."], "structure": {"cell": {"a": 6.273}, "sites": [["Sc", "4a", 0, 0, 0], ["Ti", "4b", 0.5, 0.5, 0.5], ["Ru", "4c", 0.25, 0.25, 0.25], ["Ir", "4d", 0.75, 0.75, 0.75]], "relaxed_in": "r²SCAN", "starting_structure": "a calculated one from the Alexandria database"}, "values": {"filled_shells": {"Sc 3d": {"electrons_per_atom": 1.9, "centre_eV": -3.12, "lower_mark_eV": -5.0, "upper_mark_eV": -1.2}, "Ti 3d": {"electrons_per_atom": 2.7, "centre_eV": -2.88, "lower_mark_eV": -4.8, "upper_mark_eV": -0.9}, "Ru 4d": {"electrons_per_atom": 7.5, "centre_eV": -2.8, "lower_mark_eV": -4.7, "upper_mark_eV": -1.6}, "Ir 5d": {"electrons_per_atom": 8.0, "centre_eV": -3.7, "lower_mark_eV": -4.8, "upper_mark_eV": -2.0}}, "states_at_the_fermi_level_per_eV_per_atom": 0.11, "mean_states_per_eV_per_atom_in_ranges_from_the_fermi_level": {"−1.5 to 0 eV": 0.35, "−0.3 to 0 eV": 0.13, "0 to 0.3 eV": 0.26, "0 to 1.5 eV": 1.25}, "shares_at_the_fermi_level_percent": {"Ti 3d": 38, "Ru 4d": 19, "Sc 3d": 15, "Ir 5d": 10, "the rest": 18}, "states_at_the_fermi_level_per_eV_per_atom_of_its_element": {"Sc 3d": 0.066, "Ti 3d": 0.17, "Ru 4d": 0.083, "Ir 5d": 0.046}}, "ground_state": {"method": "r²SCAN", "program": "our DFT code", "energy_above_hull_meV_per_atom": 48, "magnetic_order": "none"}, "notes_on_the_results": {"notes": ["Within 1.5 eV of the Fermi level the density of states, per eV and atom and averaged over about 0.1 eV, is highest (1.99) at +1.15 eV. Within 1.5 eV of the Fermi level it is lowest (0.075) at −0.05 eV."]}, "run_times": {"this_property": ["Our DFT code, r²SCAN single point with density of states (4 atoms, 10×10×10 k-mesh, 18×18×18 k-mesh for the density of states): 21 s on 4 vCPUs (AMD EPYC)."]}}